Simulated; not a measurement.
{"formula": "Mg4Pd5Ag", "space_group": "P4/mmm", "property": "Bader charges", "method": {"name": "r²SCAN, with Bader's analysis of the density", "program": "our DFT code", "known_error": "In our tests on over 100 crystals, our DFT code's and VASP's mean charges of an element differed by 0.01 e in the median, and by about 0.3 e at most, in perchlorates, where our DFT code's match a calculation with all the electrons."}, "notes": ["Sites are numbered by element in the order of the structure's list, and are given only where an element's atoms differ by 0.05 e or more.", "A Bader charge is not an oxidation state: in a salt it's usually smaller, and in an alloy it also counts how the atoms share the space.", "Our own script averages the atoms' charges, and gives any maximum of the density on a bond between two like atoms of a non-metal or metalloid to those atoms.", "Electrons between the atoms, as in an electride, count as an atom's unless the density has a maximum there."], "values": {"mean_charges_e": {"Mg": 1.58, "Pd": -1.27, "Ag": -0.01}, "charges_of_unlike_sites_e": {"Pd1": -1.57, "Pd2": -1.52, "Pd3": -0.85}, "mean_basin_volumes_Å3": {"Mg": 5.5, "Pd": 23.8, "Ag": 16.6}}, "structure": {"cell": {"a": 3.196, "c": 15.408}, "sites": [["Mg", "2g", 0, 0, 0.0998], ["Mg", "2g", 0, 0, 0.3009], ["Pd", "1c", 0.5, 0.5, 0], ["Pd", "2h", 0.5, 0.5, 0.1987], ["Pd", "2h", 0.5, 0.5, 0.3941], ["Ag", "1b", 0, 0, 0.5]], "relaxed_in": "r²SCAN", "starting_structure": "a calculated one from the Alexandria database"}, "ground_state": {"method": "r²SCAN", "program": "our DFT code", "energy_above_hull_meV_per_atom": 13, "magnetic_order": "none"}, "run_times": {"this_property": ["Our DFT code, r²SCAN single point with Bader charges (10 atoms, 576 k-points): 40 s on 4 vCPUs (AMD EPYC)."]}}